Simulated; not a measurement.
{"formula": "La8CoPt2", "space_group": "C2/m", "property": "orbital make-up of the electronic states", "method": {"name": "r²SCAN, with Löwdin's projections of the states", "program": "our DFT code", "known_error": "In our tests on 61 crystals, our DFT code and VASP agreed within 0.05 eV on a centre and 1 point on a share nine times in ten, but another choice of orbitals often changes a share by 10 to 60% of itself, and typically moves a centre by 0.1 eV, or by 0.3 for an early metal's d and 0.7 for a metal's p."}, "notes": ["Our DFT code projects the states on free atoms' orbitals, made orthogonal by Löwdin's method, and our own script averages over energy, so counts and shares are approximate.", "A shell's centre is the mean energy of the middle 80% of its filled states, over all its element's atoms, and its marks are the means around their 10% and 90% points. Its count includes its share of the bonds, so a formally empty shell has one too.", "Energies are from the Fermi level, and states are counted down to −12 eV, or −17 for La 5d. A shell may have gaps between its marks, so its centre is a mean and needn't be a level. Weight in a distant band can pull a mark far out, and the centre too.", "Densities of states are of both spins, and are converged to about 5%, except beside narrow peaks and in dips. Those at the Fermi level are averaged over about 0.1 eV, so beside a steep edge they take in its tail.", "The rest of the states lies in shells that aren't named, such as most elements' outer s, or in no orbital, as between the atoms. Most metals' empty p shells aren't projected on, so their neighbours' counts and shares take in part of that weight.", "The d shell of La is wide enough to take in part of the neighbours' states, so its weight in the filled states and at the Fermi level can be too high.", "The f shell of La is empty in the free atom, so its count is mixed in from other states, and its weight in the filled states and at the Fermi level depends much on the projection.", "These states are calculated without spin–orbit coupling, which would split Pt 5d.", "The remaining notes are on the crystal's structure and ground state.", "r²SCAN puts the magnetic metals Cr, Fe and Co too low in energy beside many of their compounds, so one that has been made can seem unstable, most of all where that element is among its competing phases."], "caution": "The crystal's structure or ground state is in some doubt; see the notes after the results.", "values": {"filled_shells": {"La 5d": {"electrons_per_atom": 2.2, "centre_eV": -1.44, "lower_mark_eV": -3.8, "upper_mark_eV": -0.2}, "La 4f": {"electrons_per_atom": 0.1, "centre_eV": -1.53, "lower_mark_eV": -3.7, "upper_mark_eV": -0.2}, "Co 3d": {"electrons_per_atom": 7.9, "centre_eV": -1.69, "lower_mark_eV": -2.2, "upper_mark_eV": -1.2}, "Pt 5d": {"electrons_per_atom": 8.8, "centre_eV": -3.63, "lower_mark_eV": -3.9, "upper_mark_eV": -3.2}}, "states_at_the_fermi_level_per_eV_per_atom": 0.87, "mean_states_per_eV_per_atom_in_ranges_from_the_fermi_level": {"−1.5 to 0 eV": 1.05, "−0.3 to 0 eV": 0.92, "0 to 0.3 eV": 0.98, "0 to 1.5 eV": 1.38}, "shares_at_the_fermi_level_percent": {"La 5d": 74, "La 4f": 8, "Co 3d": 2, "Pt 5d": 2, "the rest": 14}, "states_at_the_fermi_level_per_eV_per_atom_of_its_element": {"La 5d": 0.88, "La 4f": 0.091, "Co 3d": 0.22, "Pt 5d": 0.1}}, "structure": {"cell": {"a": 19.282, "b": 3.966, "c": 9.25, "beta": 94.01}, "sites": [["La", "4i", 0.0946, 0, 0.5405], ["La", "4i", 0.1561, 0, 0.9763], ["La", "4i", 0.2784, 0, 0.6635], ["La", "4i", 0.4912, 0, 0.8094], ["Co", "2a", 0, 0, 0], ["Pt", "4i", 0.3315, 0, 0.2636]], "relaxed_in": "r²SCAN", "starting_structure": "a calculated one from the Alexandria database"}, "ground_state": {"method": "r²SCAN", "program": "our DFT code", "energy_above_hull_meV_per_atom": 50, "magnetic_order": "ferrimagnetic"}, "notes_on_the_results": {"notes": ["Within 1.5 eV of the Fermi level the density of states, per eV and atom and averaged over about 0.1 eV, is highest (1.89) at +1.25 eV. Within 1.5 eV of the Fermi level it is lowest (0.87) at +0.05 eV.", "The remaining notes are on the crystal's structure and ground state.", "DFT often gives a metal weak moments that the real one lacks, so this one's may not be real."]}, "run_times": {"this_property": ["Our DFT code, r²SCAN single point with density of states, 2 runs (11 atoms, 324 k-points, 2,023-point k-mesh for the density of states, spin-polarised): 11 to 12 min each on 16 vCPUs (AMD EPYC).", "Our DFT code, r²SCAN single point with density of states (11 atoms, 1,176 k-points, 2,023-point k-mesh for the density of states, spin-polarised): 32 min on 32 vCPUs (Intel Xeon).", "Our DFT code, r²SCAN single point with density of states, with its SCF unconverged (11 atoms, 1,176 k-points, 2,023-point k-mesh for the density of states, spin-polarised): 26 min on 16 vCPUs (AMD EPYC).", "Together these used 30 vCPU-hours."]}}